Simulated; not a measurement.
{"formula": "NiCuSb2", "space_group": "P-3m1", "property": "surface energy and work function", "of": {"face": "(1 0 -1 1)", "termination": "half a plane of Ni, with Sb at 1.28 Å beneath it as cut"}, "method": {"name": "r²SCAN on a slab", "program": "dft", "known_error": "In our r²SCAN tests, work functions were 0.2 eV too low on average and up to 0.7 (37 faces of 16 crystals), and five elements' mean surface energies within 21% of measurement; compounds' are untested."}, "notes": ["The slab has no spin, so any moment that Ni would take up at the face is left out.", "The surface stress is rough: in our test on one face of a metal, it went from 0.8 to 1.9 N/m with the mesh and the thickness.", "The cut leaves half of one plane on each side, and a face that ends in a whole plane can have very different values.", "The cut breaks 11.9 Ni–Sb (2.61 Å), 7.9 Cu–Sb (2.73 Å) and 4.0 Ni–Cu (2.55 Å) bonds per nm², for the two new faces together.", "The slab is bare and stoichiometric. A learned potential (PET-OMat) chose its cut and starting positions, from which r²SCAN relaxed it. A reconstruction may have been missed, and no other thickness was tried.", "The values leave out spin–orbit coupling."], "values": {"surface_energy_J_per_m2": 0.89, "work_function_eV": 4.56, "tensile_surface_stress_averaged_over_directions_N_per_m": 0.8, "outer_atoms_move_out_from_slab_middle_A": {"Ni": -0.52}}, "structure": {"cell": {"a": 4.064, "c": 5.109}, "sites": [["Ni", "1a", 0, 0, 0], ["Cu", "1b", 0, 0, 0.5], ["Sb", "2d", "1/3", "2/3", 0.2255]], "relaxed_in": "r²SCAN", "starting_structure": "a measured one from the Crystallography Open Database", "slab": {"atoms": 40, "thickness_A": 14.5, "surface_cell": {"a": 6.53, "b": 8.13, "gamma": 108.1}}}, "ground_state": {"method": "r²SCAN", "program": "dft", "energy_above_hull_meV_per_atom": 14, "magnetic_order": "none"}, "notes_on_the_results": {"notes": ["Another cut of this face gives 0.95 J/m², as the mean of its two sides."]}, "run_times": {"this_property": ["The learned potential PET-OMat, first guess at the structure, which DFT may not use (4 atoms): 11 s on 4 vCPUs (AMD EPYC).", "The learned potential PET-OMat, screening and relaxations of candidate slabs, 4 runs (at most 112 atoms): from 23 s (1 face) to 2.4 min (12 faces) on 16 vCPUs, summing to 3.8 min.", "r²SCAN relaxation in a fixed cell, 5 runs (cell with vacuum): from 8 s (12 atoms, 81 k-points, 4 steps) to 74 s (24 atoms, 54 k-points, 4 steps) on 16 vCPUs, summing to 3.2 min.", "r²SCAN single point, 6 runs: from 19 s (8 atoms, 1,456 k-points) to 2.7 min (40 atoms, 63 k-points, cell with vacuum) on 16 vCPUs, summing to 5.2 min.", "r²SCAN single point, 4 runs: from 9 s (4 atoms, 2,548 k-points) to 1.9 min (4 atoms, 4,508 k-points) on 4 vCPUs, summing to 3.0 min.", "Together these used 3.5 vCPU-hours.", "These runs were for 5 cuts of its faces together."]}}